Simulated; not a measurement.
{"formula": "(NH4)2(N2H6)(SO4)2", "space_group": "P-1", "property": "band gap", "method": {"name": "HSE06, without phonons or spin–orbit coupling, but for the values that name the coupling", "program": "dft", "known_error": "In our tests on crystals of molecules or rare-gas atoms, HSE06's gap was 2 to 4.6 eV narrower than our G₀W₀'s and 3.8 narrower than one measured band gap, though 0.3 above one edge of absorption."}, "notes": ["Coordinates of k are in the reciprocal axes of the conventional cell."], "structure": {"cell": {"a": 5.569, "b": 5.554, "c": 8.439, "alpha": 71.4, "beta": 73, "gamma": 65.05}, "sites": [["N", "2i", 0.0659, 0.3645, 0.4867], ["N", "2i", 0.1866, 0.7149, 0.9132], ["H", "2i", 0.0054, 0.7404, 0.8879], ["H", "2i", 0.0801, 0.7176, 0.5019], ["H", "2i", 0.1837, 0.3662, 0.3667], ["H", "2i", 0.1829, 0.2522, 0.5808], ["H", "2i", 0.1805, 0.6799, 0.0407], ["H", "2i", 0.2262, 0.8924, 0.8559], ["H", "2i", 0.3434, 0.5564, 0.8662], ["S", "2i", 0.4154, 0.8762, 0.2749], ["O", "2i", 0.2953, 0.1676, 0.1907], ["O", "2i", 0.2852, 0.2063, 0.7641], ["O", "2i", 0.3227, 0.8382, 0.4621], ["O", "2i", 0.3372, 0.7035, 0.2128]], "relaxed_in": "r²SCAN+rVV10", "starting_structure": "a calculated one from the Materials Project"}, "values": {"band_gap_eV": 7.39, "gap_type": "indirect", "valence_top_at": "zone-boundary point k = (0.5, 0.5, 0)", "conduction_bottom_at": "Γ", "least_direct_gap_eV": 7.45, "least_direct_gap_at": "Γ", "band_gap_with_spin_orbit_eV": 7.39}, "ground_state": {"method": "r²SCAN+rVV10", "program": "dft", "energy_above_hull_meV_per_atom": 45, "band_gap_eV": 6.06, "magnetic_order": "none"}, "notes_on_the_results": {"notes": ["Spin–orbit coupling doesn't change the gap in r²SCAN on this structure, and so is taken not to change HSE06's."]}, "run_times": {"this_property": ["HSE06 single point (28 atoms, 32 k-points): 7 s on 16 vCPUs (AMD EPYC).", "r²SCAN single point (28 atoms, 48 k-points): 9 s on 4 vCPUs (Intel Xeon).", "r²SCAN single point (28 atoms, 210 k-points): 15 s on 16 vCPUs (Intel Xeon).", "r²SCAN single point with band energies, 2 runs (28 atoms, 48 k-points): 7 s (bands at 14 k-points) and 12 s (bands at 133 k-points) on 16 vCPUs (Intel Xeon).", "r²SCAN+SOC single point with band energies (28 atoms, 48 k-points, with a search for the band edges over many further k-points): 13 s on 16 vCPUs (Intel Xeon).", "Together these used 15 vCPU-minutes.", "Of these, the runs added for a study of the band edges with spin–orbit coupling (methods run: r²SCAN, r²SCAN+SOC) used 13 vCPU-minutes.", "A calculation may also rest on runs that weren't added for it."]}}